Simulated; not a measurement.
{"formula": "CaV2O5", "space_group": "Cmcm", "property": "relaxed structure and formation energy", "method": {"name": "r²SCAN+U (U = 1 eV on V)", "program": "dft", "known_error": "On oxides and halides with a U in our tests, it missed measured formation enthalpies by 0.03 eV per atom and volumes by 1% on average. Its competing phases and elements may have used one too. Put on one zero, their energies agreed within 0.13 meV per atom in nine of ten, but about one magnetic run in fifty ended in another state."}, "notes": ["A learned potential took the relaxation's first steps, and DFT finished it. No distortion of lower symmetry was looked for, except any that an order of spins or orbitals brings, so the crystal may be unstable against one.", "The hull is built from a list of measured and predicted phases of these elements, in the same method. Most of those were relaxed by a learned potential and then loosely by DFT, which in a few left the potential's cell as it was.", "The energies of the metals with a U, and of O₂, F₂ and Cl₂, each have a shift that is fitted to measured formation enthalpies.", "A label such as O1 counts that element's sites, in the structure's order.", "The formation energy is relative to fcc Ca, V's fitted energy and O₂'s fitted energy.", "The relaxed crystal is itself among the listed phases, one from the Materials Project.", "In our tests on six oxides and oxyhalides of Ti or V with one d electron, the gap in r²SCAN with a U was 0.1 to 0.7 eV too narrow in three, but about 0.8 too wide in the three whose measured gaps are only 0.1 to 0.2 eV.", "r²SCAN+U can choose the wrong magnetic order, or give one to a crystal that really has none.", "A U can give moments to a compound with one d electron that really has none, as it does the metal SrVO₃, and VO₂, whose ions really pair."], "caution": "Some of these results are doubtful; see the notes after them.", "values": {"formation_energy_eV_per_atom": -2.747, "energy_above_hull_meV_per_atom": 67, "band_gap_eV": 1.93, "gap_is_direct": true, "least_direct_gap_eV": 1.93, "density_g_per_cm3": 3.2, "volume_Å3_per_atom": 14.41, "magnetic_order": "antiferromagnetic", "kind_of_order_is_decided_in_this_method": true, "net_moment_μB_per_formula_unit": 0.0, "dimensions_of_bonding": 3, "is_polar": false, "nearest_neighbours_Å": {"V–O": 1.62, "Ca–O": 2.24}, "neighbours": {"Ca": "6 O (2 at 2.24, 2 at 2.29 and 2 at 2.47 Å)", "V": "5 O (1 at 1.62, 2 at 1.95 and 2 at 1.99 Å) [VO₅ square pyramid]", "O1": "2 V at 1.95 Å (123° apart) and 2 Ca at 2.24 Å", "O2": "1 V at 1.62 Å and 1 Ca at 2.29 Å", "O3": "3 V (1 at 1.95 and 2 at 1.99 Å) and 1 Ca at 2.47 Å"}, "shortest_distances_of_other_pairs_Å": {"V–V": 3.03, "Ca–V": 3.33, "Ca–Ca": 3.74}, "lowest_mixture_of_other_formulas": [{"formula": "Ca2V2O7", "space_group": "P-1", "share_of_atoms": 0.688, "formation_energy_eV_per_atom": -2.925, "structure_is_from": "the Materials Project"}, {"formula": "V2O3", "space_group": "C2/c", "share_of_atoms": 0.312, "formation_energy_eV_per_atom": -2.517, "structure_is_from": "the Materials Project"}], "energy_above_that_mixture_meV_per_atom": 51}, "structure": {"cell": {"a": 3.744, "b": 11.037, "c": 11.163}, "sites": [["Ca", "4c", 0, 0.1016, 0.25], ["V", "8f", 0, 0.203, 0.5962], ["O", "4c", 0, 0.7126, 0.25], ["O", "8f", 0, 0.0577, 0.6181], ["O", "8f", 0, 0.2389, 0.0749]], "relaxed_in": "r²SCAN+U (U = 1 eV on V)", "before_relaxation": {"source": "a calculated one from the Alexandria database", "space_group": "Cmcm", "cell": {"a": 3.805, "b": 11.192, "c": 11.342}, "sites": [["Ca", "4c", 0, 0.1002, 0.25], ["V", "8f", 0, 0.2042, 0.5965], ["O", "4c", 0, 0.7095, 0.25], ["O", "8f", 0, 0.0573, 0.6192], ["O", "8f", 0, 0.2386, 0.0751]]}}, "notes_on_the_results": {"notes": ["In a separate calculation of its elastic constants at 0 K, a strain lowered the structure's energy, so it came out mechanically unstable. These values are for it undistorted.", "Through its 6 O, Ca shares edges with 4 V, and corners with 2 Ca (Ca–O–Ca 114°) and 4 V. Through its 5 O, V shares edges with 2 Ca and 2 V, and corners with 2 Ca and 3 V (V–O–V 123 to 140°).", "The crystal lies 67 meV per atom above another structure of this formula, one from the Materials Project in space group Pmmn. That structure has a formation energy of −2.814 eV per atom and 12.5 Å³ per atom, and is listed with 16 atoms in its primitive cell. On its own mesh of k-points, that structure's gap is 1.7 eV in r²SCAN+U (a full calculation may find another magnetic order, and a gap that differs by about 1 eV). The Materials Project or the COD lists a sample in that space group.", "Occupations of the d shells' natural orbitals, out of 1 for each spin, with U = 1 eV on V: V, majority 0.99, 0.36, 0.30, 0.28, 0.24 and minority 0.30, 0.24, 0.23 × 2, 0.09.", "The electrons with a U may settle in several states, and this is the lowest that a search found in this cell.", "The band gap is direct, at a point near k = (0.48, 0.25, 0.5). The valence bands are as high at a point near k = (0.48, 0.01, 0.44), to within 0.01 eV. The conduction bands are as low at a point near k = (0.42, 0.58, 0.39), to within 0.01 eV. Here k is in the reciprocal axes of the conventional cell."]}, "run_times": {"relaxation_and_ground_state": ["The learned potential PET-OMat, first guess at the structure, which DFT may not use (16 atoms): 7 s on 4 vCPUs (Intel Xeon).", "r²SCAN+U single point, 15 runs: from 10 s (16 atoms, 48 k-points, light settings) to 26 s (32 atoms, 24 k-points, spin-polarised, light settings) on 4 vCPUs (AMD EPYC), summing to 4.6 min.", "r²SCAN+U single point, 6 runs (spin-polarised): from 7 s (32 atoms, 24 k-points, light settings) to 16 s (16 atoms, 180 k-points) on 16 vCPUs (AMD EPYC), summing to 68 s.", "r²SCAN+U search for the lowest filling of the orbitals, 2 runs (16 atoms, 12 k-points, spin-polarised, light settings): 12 to 27 s each on 4 vCPUs (AMD EPYC).", "r²SCAN+U relaxation, 2 runs (16 atoms, spin-polarised): 14 s (48 k-points, 6 steps) and 34 s (180 k-points, 5 steps) on 16 vCPUs (AMD EPYC).", "r²SCAN+U single point with band energies, 3 runs (16 atoms, 180 k-points, spin-polarised): from 19 s (bands at 17 k-points) to 26 s (bands at 93 k-points) on 16 vCPUs (AMD EPYC), summing to 67 s.", "Together these used 70 vCPU-minutes."]}}